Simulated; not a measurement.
{"formula": "Co2Te3O8", "space_group": "C2/c", "property": "infrared spectrum", "method": {"name": "r²SCAN+U (U = 2.3 eV on Co), from the harmonic vibrations at Γ and the Born charges, with those charges from Berry phases, and with the electronic permittivity in PBEsol+U (U = 3.32 eV on Co)", "program": "dft", "known_error": "In our tests of r²SCAN on 200 measured infrared and Raman lines of 41 crystals, half of the frequencies were within 1.6% and nine in ten within 7%, soft ones worst, but no intensity was compared with a measurement; none of those tests was on a magnet."}, "notes": ["By symmetry, the optical modes are 19Ag + 20Bg, seen in Raman spectra alone; and 18Au + 18Bu, seen in infrared spectra alone.", "Only a few kinds of bond are examined in naming a mode's motion, so it may also stretch others.", "The lines are at their harmonic, transverse frequencies. Stability away from Γ wasn't calculated. Intensities are areas, averaged over directions and for a mole of the formula as it's written. A relative one has the largest as 100, and is null where symmetry forbids the line. Brackets give the direction of the field that is absorbed. Only the main shares of the kinetic energy are given.", "The values leave out spin–orbit coupling.", "The remaining notes are on the crystal's structure and ground state.", "In our tests on oxides, the gap in r²SCAN with a U missed measured ones by 0.5 eV on average, and was about as often too wide as too narrow.", "r²SCAN+U can choose the wrong magnetic order, or give one to a crystal that really has none."], "caution": "Some of these results are doubtful; see the notes after them.", "values": {"infrared_active_lines": 36, "strongest_line_cm-1": 680, "its_intensity_km_per_mol": 1140, "total_intensity_km_per_mol": 9438, "highest_polar_longitudinal_frequency_cm-1": 749, "lines": [{"frequency_cm-1": 55, "symmetry": "Ag", "relative_intensity": null, "raman_active": true, "kinetic_energy": "Te 62%, O 21%, Co 17%"}, {"frequency_cm-1": 64, "symmetry": "Bu (⊥ b)", "relative_intensity": 0, "raman_active": false, "kinetic_energy": "Te 62%, O 25%"}, {"frequency_cm-1": 65, "symmetry": "Bg", "relative_intensity": null, "raman_active": true, "kinetic_energy": "Te 50%, Co 28%, O 22%"}, {"frequency_cm-1": 83, "symmetry": "Bg", "relative_intensity": null, "raman_active": true, "kinetic_energy": "Te 87%"}, {"frequency_cm-1": 88, "symmetry": "Au (∥ b)", "relative_intensity": 0, "raman_active": false, "kinetic_energy": "Te 79%, O 17%"}, {"frequency_cm-1": 109, "symmetry": "Bg", "relative_intensity": null, "raman_active": true, "kinetic_energy": "Te 72%, Co 16%"}, {"frequency_cm-1": 111, "symmetry": "Au (∥ b)", "relative_intensity": 0, "raman_active": false, "kinetic_energy": "Te 67%, O 26%"}, {"frequency_cm-1": 117, "symmetry": "Bu (⊥ b)", "relative_intensity": 28, "raman_active": false, "kinetic_energy": "Te 43%, Co 37%, O 20%"}, {"frequency_cm-1": 118, "symmetry": "Bg", "relative_intensity": null, "raman_active": true, "kinetic_energy": "Te 56%, O 39%"}, {"frequency_cm-1": 119, "symmetry": "Ag", "relative_intensity": null, "raman_active": true, "kinetic_energy": "Te 63%, Co 23%"}, {"frequency_cm-1": 124, "symmetry": "Bu (⊥ b)", "relative_intensity": 11, "raman_active": false, "kinetic_energy": "O 47%, Te 46%"}, {"frequency_cm-1": 125, "symmetry": "Ag", "relative_intensity": null, "raman_active": true, "kinetic_energy": "Te 60%, O 31%"}, {"frequency_cm-1": 137, "symmetry": "Au (∥ b)", "relative_intensity": 0, "raman_active": false, "kinetic_energy": "Te 38%, Co 37%, O 25%"}, {"frequency_cm-1": 142, "symmetry": "Bu (⊥ b)", "relative_intensity": 16, "raman_active": false, "kinetic_energy": "Te 62%, O 21%, Co 17%"}, {"frequency_cm-1": 145, "symmetry": "Bg", "relative_intensity": null, "raman_active": true, "kinetic_energy": "O 59%, Te 26%, Co 15%"}, {"frequency_cm-1": 146, "symmetry": "Ag", "relative_intensity": null, "raman_active": true, "kinetic_energy": "Co 55%, Te 25%, O 20%"}, {"frequency_cm-1": 149, "symmetry": "Au (∥ b)", "relative_intensity": 4, "raman_active": false, "kinetic_energy": "Te 37%, Co 32%, O 32%"}, {"frequency_cm-1": 158, "symmetry": "Bg", "relative_intensity": null, "raman_active": true, "kinetic_energy": "Co 53%, O 30%, Te 17%"}, {"frequency_cm-1": 168, "symmetry": "Bu (⊥ b)", "relative_intensity": 16, "raman_active": false, "kinetic_energy": "O 66%, Te 19%"}, {"frequency_cm-1": 179, "symmetry": "Au (∥ b)", "relative_intensity": 4, "raman_active": false, "kinetic_energy": "Co 55%, O 34%"}, {"frequency_cm-1": 180, "symmetry": "Bu (⊥ b)", "relative_intensity": 29, "raman_active": false, "kinetic_energy": "O 67%, Te 27%"}, {"frequency_cm-1": 185, "symmetry": "Ag", "relative_intensity": null, "raman_active": true, "kinetic_energy": "Te 61%, O 34%"}, {"frequency_cm-1": 185, "symmetry": "Bg", "relative_intensity": null, "raman_active": true, "kinetic_energy": "Te 54%, O 32%"}, {"frequency_cm-1": 196, "symmetry": "Ag", "relative_intensity": null, "raman_active": true, "kinetic_energy": "Co 61%, Te 21%, O 17%"}, {"frequency_cm-1": 201, "symmetry": "Ag", "relative_intensity": null, "raman_active": true, "kinetic_energy": "Co 42%, O 32%, Te 26%"}, {"frequency_cm-1": 206, "symmetry": "Au (∥ b)", "relative_intensity": 13, "raman_active": false, "kinetic_energy": "Co 46%, O 37%, Te 17%"}, {"frequency_cm-1": 221, "symmetry": "Au (∥ b)", "relative_intensity": 11, "raman_active": false, "kinetic_energy": "O 85%"}, {"frequency_cm-1": 226, "symmetry": "Bu (⊥ b)", "relative_intensity": 69, "raman_active": false, "kinetic_energy": "Co 45%, O 34%, Te 21%"}, {"frequency_cm-1": 237, "symmetry": "Au (∥ b)", "relative_intensity": 2, "raman_active": false, "kinetic_energy": "Co 52%, Te 28%, O 20%"}, {"frequency_cm-1": 239, "symmetry": "Bg", "relative_intensity": null, "raman_active": true, "kinetic_energy": "Co 57%, O 28%, Te 15%"}, {"frequency_cm-1": 243, "symmetry": "Bg", "relative_intensity": null, "raman_active": true, "kinetic_energy": "Co 43%, O 37%, Te 20%"}, {"frequency_cm-1": 252, "symmetry": "Ag", "relative_intensity": null, "raman_active": true, "kinetic_energy": "O 43%, Co 42%"}, {"frequency_cm-1": 254, "symmetry": "Bg", "relative_intensity": null, "raman_active": true, "kinetic_energy": "Co 40%, O 39%, Te 20%"}, {"frequency_cm-1": 254, "symmetry": "Bu (⊥ b)", "relative_intensity": 8, "raman_active": false, "kinetic_energy": "Co 67%, Te 19%"}, {"frequency_cm-1": 271, "symmetry": "Ag", "relative_intensity": null, "raman_active": true, "kinetic_energy": "O 72%, Co 22%"}, {"frequency_cm-1": 276, "symmetry": "Bu (⊥ b)", "relative_intensity": 38, "raman_active": false, "kinetic_energy": "O 56%, Co 35%"}, {"frequency_cm-1": 283, "symmetry": "Bu (⊥ b)", "relative_intensity": 55, "raman_active": false, "kinetic_energy": "O 79%"}, {"frequency_cm-1": 291, "symmetry": "Bg", "relative_intensity": null, "raman_active": true, "kinetic_energy": "O 77%, Te 18%"}, {"frequency_cm-1": 295, "symmetry": "Au (∥ b)", "relative_intensity": 16, "raman_active": false, "kinetic_energy": "O 76%, Co 17%"}, {"frequency_cm-1": 295, "symmetry": "Ag", "relative_intensity": null, "raman_active": true, "kinetic_energy": "O 86%"}, {"frequency_cm-1": 318, "symmetry": "Bg", "relative_intensity": null, "raman_active": true, "kinetic_energy": "O 86%"}, {"frequency_cm-1": 318, "symmetry": "Ag", "relative_intensity": null, "raman_active": true, "kinetic_energy": "O 82%"}, {"frequency_cm-1": 336, "symmetry": "Au (∥ b)", "relative_intensity": 0, "raman_active": false, "kinetic_energy": "O 90%"}, {"frequency_cm-1": 352, "symmetry": "Bg", "relative_intensity": null, "raman_active": true, "kinetic_energy": "O 80%, Te 17%"}, {"frequency_cm-1": 355, "symmetry": "Bu (⊥ b)", "relative_intensity": 68, "raman_active": false, "kinetic_energy": "O 90%"}, {"frequency_cm-1": 361, "symmetry": "Ag", "relative_intensity": null, "raman_active": true, "kinetic_energy": "O 90%"}, {"frequency_cm-1": 381, "symmetry": "Au (∥ b)", "relative_intensity": 32, "raman_active": false, "kinetic_energy": "O 89%"}, {"frequency_cm-1": 399, "symmetry": "Bu (⊥ b)", "relative_intensity": 12, "raman_active": false, "kinetic_energy": "O 85%"}, {"frequency_cm-1": 409, "symmetry": "Au (∥ b)", "relative_intensity": 6, "raman_active": false, "kinetic_energy": "O 92%"}, {"frequency_cm-1": 412, "symmetry": "Ag", "relative_intensity": null, "raman_active": true, "kinetic_energy": "O 91%"}, {"frequency_cm-1": 419, "symmetry": "Bg", "relative_intensity": null, "raman_active": true, "kinetic_energy": "O 88%"}, {"frequency_cm-1": 460, "symmetry": "Bu (⊥ b)", "relative_intensity": 31, "raman_active": false, "kinetic_energy": "O 88%"}, {"frequency_cm-1": 467, "symmetry": "Au (∥ b)", "relative_intensity": 31, "raman_active": false, "kinetic_energy": "O 94%"}, {"frequency_cm-1": 474, "symmetry": "Ag", "relative_intensity": null, "raman_active": true, "kinetic_energy": "O 95%"}, {"frequency_cm-1": 493, "symmetry": "Au (∥ b)", "relative_intensity": 30, "raman_active": false, "kinetic_energy": "O 91%"}, {"frequency_cm-1": 507, "symmetry": "Bg", "relative_intensity": null, "raman_active": true, "kinetic_energy": "O 94%"}, {"frequency_cm-1": 510, "symmetry": "Bu (⊥ b)", "relative_intensity": 70, "raman_active": false, "kinetic_energy": "O 95%", "motion": "stretches Te–O"}, {"frequency_cm-1": 524, "symmetry": "Ag", "relative_intensity": null, "raman_active": true, "kinetic_energy": "O 96%"}, {"frequency_cm-1": 534, "symmetry": "Bu (⊥ b)", "relative_intensity": 53, "raman_active": false, "kinetic_energy": "O 96%", "motion": "stretches Te–O"}, {"frequency_cm-1": 535, "symmetry": "Bg", "relative_intensity": null, "raman_active": true, "kinetic_energy": "O 96%"}, {"frequency_cm-1": 574, "symmetry": "Bg", "relative_intensity": null, "raman_active": true, "kinetic_energy": "O 95%", "motion": "stretches Te–O"}, {"frequency_cm-1": 590, "symmetry": "Au (∥ b)", "relative_intensity": 4, "raman_active": false, "kinetic_energy": "O 94%", "motion": "stretches Te–O"}, {"frequency_cm-1": 625, "symmetry": "Ag", "relative_intensity": null, "raman_active": true, "kinetic_energy": "O 95%", "motion": "stretches Te–O"}, {"frequency_cm-1": 627, "symmetry": "Bg", "relative_intensity": null, "raman_active": true, "kinetic_energy": "O 94%", "motion": "stretches Te–O"}, {"frequency_cm-1": 630, "symmetry": "Bu (⊥ b)", "relative_intensity": 14, "raman_active": false, "kinetic_energy": "O 90%", "motion": "stretches Te–O"}, {"frequency_cm-1": 633, "symmetry": "Ag", "relative_intensity": null, "raman_active": true, "kinetic_energy": "O 96%", "motion": "stretches Te–O"}, {"frequency_cm-1": 663, "symmetry": "Au (∥ b)", "relative_intensity": 21, "raman_active": false, "kinetic_energy": "O 93%", "motion": "stretches Te–O"}, {"frequency_cm-1": 670, "symmetry": "Bg", "relative_intensity": null, "raman_active": true, "kinetic_energy": "O 93%", "motion": "stretches Te–O"}, {"frequency_cm-1": 680, "symmetry": "Bu (⊥ b)", "relative_intensity": 100, "raman_active": false, "kinetic_energy": "O 92%", "motion": "stretches Te–O"}, {"frequency_cm-1": 709, "symmetry": "Ag", "relative_intensity": null, "raman_active": true, "kinetic_energy": "O 93%", "motion": "stretches Te–O"}, {"frequency_cm-1": 712, "symmetry": "Bu (⊥ b)", "relative_intensity": 13, "raman_active": false, "kinetic_energy": "O 93%", "motion": "stretches Te–O"}, {"frequency_cm-1": 727, "symmetry": "Au (∥ b)", "relative_intensity": 17, "raman_active": false, "kinetic_energy": "O 93%", "motion": "stretches Te–O"}, {"frequency_cm-1": 734, "symmetry": "Ag", "relative_intensity": null, "raman_active": true, "kinetic_energy": "O 93%", "motion": "stretches Te–O"}, {"frequency_cm-1": 737, "symmetry": "Au (∥ b)", "relative_intensity": 5, "raman_active": false, "kinetic_energy": "O 92%", "motion": "stretches Te–O"}, {"frequency_cm-1": 748, "symmetry": "Bg", "relative_intensity": null, "raman_active": true, "kinetic_energy": "O 90%", "motion": "stretches Te–O"}]}, "structure": {"cell": {"a": 12.778, "b": 5.213, "c": 11.626, "beta": 98.92}, "sites": [["Co", "8f", 0.2288, 0.2006, 0.3514], ["Te", "4e", 0, 0.8488, 0.25], ["Te", "8f", 0.1359, 0.1945, 0.0552], ["O", "8f", 0.0793, 0.0737, 0.3559], ["O", "8f", 0.1138, 0.1198, 0.6393], ["O", "8f", 0.1976, 0.3694, 0.1909], ["O", "8f", 0.239, 0.4898, 0.9713]], "relaxed_in": "r²SCAN+U (U = 2.3 eV on Co)", "starting_structure": "a calculated one from the Materials Project"}, "ground_state": {"method": "r²SCAN+U", "program": "dft", "energy_above_hull_meV_per_atom": 0, "magnetic_order": "antiferromagnetic"}, "notes_on_the_results": {"notes": ["HSE06 gave no electronic permittivity. The response to a field didn't converge with the k-points of our usual mesh, and no finer one was run. So PBEsol stood in for HSE06, with a U of 3.32 eV on Co. In our tests PBEsol+U's value was 8 to 34% above HSE06's in seven magnets, and 81% in one with a narrow gap, so it doesn't compare well with another crystal's in HSE06.", "The Born charges, as means over directions and each element's atoms, are 2.34 for Co, 3.90 for Te and −2.05 for O. A line's dipole needn't follow from the mean Born charges, since their principal values run from 1.44 to 6.35 for Te and from −4.19 to −0.92 for O."]}, "run_times": {"this_property": ["r²SCAN+U finite-difference Γ-point phonons with their ground state (52 atoms, 12 k-points, spin-polarised): 31 min on 16 vCPUs (AMD EPYC).", "r²SCAN+U single point with Berry-phase polarisation, 40 runs (52 atoms, 20 k-points, spin-polarised): 30 to 89 s each on 16 vCPUs (AMD EPYC), summing to 49 min.", "HSE06 single point (52 atoms, 4 k-points, spin-polarised): 19 min on 16 vCPUs (AMD EPYC).", "HSE06 DFPT permittivity and Born charges with their ground state (52 atoms, 4 k-points, spin-polarised): 2.0 h on 32 vCPUs (AMD EPYC).", "PBEsol+U single point, 2 runs (52 atoms, 12 k-points, spin-polarised): 17 s each on 16 vCPUs (AMD EPYC).", "PBEsol+U search for the lowest filling of the orbitals (52 atoms, 4 k-points, spin-polarised, light settings): 2.8 min on 16 vCPUs (AMD EPYC).", "PBEsol+U single point (52 atoms, 60 k-points, spin-polarised): 23 s on 16 vCPUs (AMD EPYC).", "PBEsol+U single point with band energies, 4 runs (52 atoms, 60 k-points, spin-polarised): from 30 s (bands at 8 k-points) to 88 s (bands at 61 k-points) on 16 vCPUs (AMD EPYC), summing to 3.1 min.", "PBEsol+U DFPT permittivity and Born charges with their ground state (52 atoms, 4 k-points, spin-polarised): 14 min on 16 vCPUs (AMD EPYC).", "PBEsol+U DFPT permittivity and Born charges with their ground state (52 atoms, 24 k-points, 64-point k-mesh for the field's response in a reduced basis, spin-polarised): 19 min on 32 vCPUs (AMD EPYC).", "Together these used 105 vCPU-hours."]}}